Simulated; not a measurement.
{"formula": "Li3BO3", "space_group": "P2_1/c", "property": "Bader charges", "method": {"name": "r²SCAN, with Bader's analysis of the density", "program": "our DFT code", "known_error": "In our tests on over 100 crystals, our DFT code's and VASP's mean charges of an element differed by 0.01 e in the median, and by about 0.3 e at most, in perchlorates, where our DFT code's match a calculation with all the electrons."}, "notes": ["A Bader charge is not an oxidation state: in a salt it's usually smaller, and in an alloy it also counts how the atoms share the space.", "Our own script averages the atoms' charges, and gives any maximum of the density on a bond between two like atoms of a non-metal or metalloid to those atoms.", "The remaining notes are on the crystal's structure and ground state.", "The gap in r²SCAN is typically 20 to 30% too narrow, by our tests."], "structure": {"cell": {"a": 3.24, "b": 9.143, "c": 8.272, "beta": 101}, "sites": [["Li", "4e", 0.0087, 0.2324, 0.4826], ["Li", "4e", 0.2239, 0.0231, 0.8879], ["Li", "4e", 0.4076, 0.5729, 0.8671], ["B", "4e", 0.302, 0.1861, 0.2458], ["O", "4e", 0.1363, 0.1736, 0.7215], ["O", "4e", 0.2725, 0.0935, 0.1118], ["O", "4e", 0.4728, 0.1375, 0.4015]], "relaxed_in": "r²SCAN", "starting_structure": "a measured one from the Crystallography Open Database"}, "values": {"mean_charges_e": {"Li": 0.89, "B": 2.4, "O": -1.69}, "mean_basin_volumes_Å3": {"Li": 2.9, "B": 1.5, "O": 16.6}}, "ground_state": {"method": "r²SCAN", "program": "our DFT code", "energy_above_hull_meV_per_atom": 0, "magnetic_order": "none"}, "run_times": {"this_property": ["Our DFT code, r²SCAN single point with Bader charges (28 atoms, 180 k-points): 12 s on 16 vCPUs (AMD EPYC)."]}}